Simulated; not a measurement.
{"formula": "CaCrF6", "space_group": "R-3", "property": "relaxed structure and formation energy", "method": {"name": "r²SCAN+U (U = 1 eV on Cr)", "program": "dft", "known_error": "On oxides and halides with a U in our tests, it missed measured formation enthalpies by 0.03 eV per atom and volumes by 1% on average. Its competing phases and elements may have used any of our builds. Put on one zero, their energies agreed within 0.13 meV per atom in nine of ten, but about one magnetic run in fifty ended in another state."}, "notes": ["The hull is built from a list of measured and predicted phases of these elements, in the same method. Most of those were relaxed by a learned potential and then loosely by DFT, which in a few left the potential's cell as it was.", "The energies of the metals with a U, and of O₂, F₂ and Cl₂, each have a shift that is fitted to measured formation enthalpies.", "In our tests on fluorides of Cr and Co, the method favoured the metal's higher valence by about 0.2 eV per metal atom, which bears on the energy above the hull.", "The formation energy is relative to fcc Ca, Cr's fitted energy and F₂'s fitted energy.", "In our tests on five chlorides and bromides, the gap in r²SCAN with a U was up to 1.5 eV too narrow. We have tested no fluoride, whose gap may be several eV too narrow.", "r²SCAN+U can choose the wrong magnetic order, or give one to a crystal that really has none."], "caution": "Some of these results are doubtful; see the notes after them.", "structure": {"cell": {"a": 5.273, "c": 14.243}, "sites": [["Ca", "3a", 0, 0, 0], ["Cr", "3b", 0, 0, 0.5], ["F", "18f", -0.019, 0.2718, 0.4255]], "relaxed_in": "r²SCAN+U (U = 1 eV on Cr)", "before_relaxation": {"source": "a measured one from the Crystallography Open Database", "space_group": "R-3", "cell": {"a": 5.336, "c": 14.153}, "sites": [["Ca", "3a", 0, 0, 0], ["Cr", "3b", 0, 0, 0.5], ["F", "18f", 0, 0.295, 0.425]]}}, "values": {"formation_energy_eV_per_atom": -3.27, "energy_above_hull_meV_per_atom": 0, "band_gap_eV": 1.12, "gap_is_direct": false, "least_direct_gap_eV": 1.25, "density_g_per_cm3": 2.99, "volume_Å3_per_atom": 14.29, "magnetic_order": "ferromagnetic", "kind_of_order_is_decided_in_this_method": false, "net_moment_μB_per_formula_unit": 2.0, "dimensions_of_bonding": 3, "is_polar": false, "nearest_neighbours_Å": {"Cr–F": 1.83, "Ca–F": 2.26}, "neighbours": {"Ca": "6 F at 2.26 Å [CaF₆ octahedron]", "Cr": "6 F at 1.83 Å [CrF₆ octahedron]", "F": "1 Cr at 1.83 Å and 1 Ca at 2.26 Å"}, "shortest_distances_of_other_pairs_Å": {"Ca–Cr": 3.86}, "lowest_mixture_of_other_formulas": [{"formula": "CaCr2F10", "space_group": "C2", "share_of_atoms": 0.542, "formation_energy_eV_per_atom": -3.003, "structure_is_from": "the Materials Project"}, {"formula": "Ca2CrF8", "space_group": "C2/m", "share_of_atoms": 0.458, "formation_energy_eV_per_atom": -3.542, "structure_is_by_analogy": true}], "energy_above_that_mixture_meV_per_atom": -20}, "measured": ["Measured at an unlisted temperature: a = 5.336 Å and c = 14.153 Å (Siebert and Hoppe, Zeitschrift für anorganische und allgemeine Chemie 391, 126, 1972; COD 1525280). The relaxed volume is 1.7% smaller. In the measured cell, the relaxed fractional coordinates put every atom within 0.12 Å of its measured place. One Cr atom's 6 nearest F in the measured crystal lie at a mean of 1.90 Å, and in the relaxed one the same atoms lie at a mean of 1.83 Å. Either the calculation or the measurement may be at fault, since published coordinates are often much less sure than the cell.", "Measured: volume 14.54 Å³/atom (diffraction)."], "notes_on_the_results": {"notes": ["DFT reaches this structure both by itself and after a learned potential has taken the relaxation's first steps. No distortion of lower symmetry was looked for, except any that an order of spins or orbitals brings, so the crystal may be unstable against one.", "The lowest orders that were compared lie within 1 meV per magnetic atom of each other, so in this method the crystal would order only below about 10 K, if at all, unless other pairs of spins couple more strongly.", "Through its 6 F, Ca shares corners with 6 Cr. Through its 6 F, Cr shares corners with 6 Ca.", "Another structure of this formula, one built by analogy with a form of SrCrF₆, in space group C2/m, lies 5 meV per atom above the crystal, which counts as a tie, and its volume is about 9% larger.", "The relaxed crystal is itself among the listed phases, and the Materials Project or the COD lists a sample in its space group.", "The magnetic order is undecided, since the lowest states are too close to rank with confidence.", "The gap depends on the order: in r²SCAN+U and on the same k-points, another state, with opposed spins and no net moment, has a gap that is 0.10 eV wider.", "Occupations of the d shells' natural orbitals, out of 1 for each spin, with U = 1 eV on Cr: Cr, majority 0.96 × 2, 0.33 × 2, 0.27 and minority 0.28 × 2, 0.19, 0.14 × 2.", "The electrons with a U may settle in several states, and this is the lowest that a search found in this cell.", "The band gap is indirect, from the zone-boundary point k = (0.5, 0, 0.5) to Γ. Both edges of the gap belong to the majority spin. The least direct gap within one spin lies at the zone-boundary point k = (0.5, 0, 0.5). Here k is in the reciprocal axes of the conventional cell."]}, "run_times": {"relaxation_and_ground_state": ["r²SCAN+U single point, 11 runs (spin-polarised): from 5 s (8 atoms, 128 k-points, light settings) to 12 s (8 atoms, 7×7×7 k-mesh) on 4 vCPUs (AMD EPYC), summing to 75 s.", "r²SCAN+U single point, 4 runs (spin-polarised): from 7 s (16 atoms, 54 k-points, light settings) to 27 s (16 atoms, 256 k-points) on 16 vCPUs (AMD EPYC), summing to 50 s.", "r²SCAN+U search for the lowest filling of the orbitals, 3 runs (8 atoms, 25 k-points, spin-polarised, light settings): 3 to 15 s each on 4 vCPUs (AMD EPYC), summing to 33 s.", "r²SCAN+U relaxation, 2 runs (8 atoms, 4×4×4 k-mesh, spin-polarised): 9 s (5 steps) and 12 s (8 steps) on 4 vCPUs (AMD EPYC).", "r²SCAN+U single point (8 atoms, 98 k-points, light settings): 4 s on 4 vCPUs (AMD EPYC).", "r²SCAN+U single point with band energies, 2 runs (8 atoms, 8×8×8 k-mesh, spin-polarised): 11 s (bands at 90 k-points) and 12 s (bands at 26 k-points) on 16 vCPUs (AMD EPYC).", "Together these used 28 vCPU-minutes."]}}